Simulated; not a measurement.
{"formula": "LaYIr4", "space_group": "F-43m", "property": "orbital make-up of the electronic states", "method": {"name": "r²SCAN, with Löwdin's projections of the states", "program": "our DFT code", "known_error": "In our tests on 61 crystals, our DFT code and VASP agreed within 0.05 eV on a centre and 1 point on a share nine times in ten, but another choice of orbitals often changes a share by 10 to 60% of itself, and typically moves a centre by 0.1 eV, or by 0.3 for an early metal's d and 0.7 for a metal's p."}, "notes": ["Our DFT code projects the states on free atoms' orbitals, made orthogonal by Löwdin's method, and our own script averages over energy, so counts and shares are approximate.", "A shell's centre is the mean energy of the middle 80% of its filled states, over all its element's atoms, and its marks are the means around their 10% and 90% points. Its count includes its share of the bonds, so a formally empty shell has one too.", "Energies are from the Fermi level, and states are counted down to −12 eV, or −17 for La 5d and Y 4d. A shell may have gaps between its marks, so its centre is a mean and needn't be a level. Weight in a distant band can pull a mark far out, and the centre too.", "Densities of states are of both spins, and are converged to about 5%, except beside narrow peaks and in dips. Those at the Fermi level are averaged over about 0.1 eV, so beside a steep edge they take in its tail.", "The rest of the states lies in shells that aren't named, such as most elements' outer s, or in no orbital, as between the atoms. Most metals' empty p shells aren't projected on, so their neighbours' counts and shares take in part of that weight.", "The d shells of La and Y are wide enough to take in part of the neighbours' states, so their weight in the filled states and at the Fermi level can be too high.", "The f shell of La is empty in the free atom, so its count is mixed in from other states, and its weight in the filled states and at the Fermi level depends much on the projection.", "These states are calculated without spin–orbit coupling, which would split Ir 5d."], "caution": "The crystal's structure or ground state is in some doubt; see the notes after the results.", "structure": {"cell": {"a": 7.626}, "sites": [["La", "4a", 0, 0, 0], ["Y", "4c", 0.25, 0.25, 0.25], ["Ir", "16e", 0.6247, 0.6247, 0.6247]], "relaxed_in": "r²SCAN", "starting_structure": "a calculated one from the Alexandria database"}, "values": {"filled_shells": {"La 5d": {"electrons_per_atom": 2.4, "centre_eV": -3.05, "lower_mark_eV": -5.5, "upper_mark_eV": -0.8}, "La 4f": {"electrons_per_atom": 0.3, "centre_eV": -2.08, "lower_mark_eV": -4.4, "upper_mark_eV": -0.5}, "Y 4d": {"electrons_per_atom": 2.0, "centre_eV": -3.02, "lower_mark_eV": -6.8, "upper_mark_eV": -0.8}, "Ir 5d": {"electrons_per_atom": 7.9, "centre_eV": -2.84, "lower_mark_eV": -5.1, "upper_mark_eV": -0.7}}, "states_at_the_fermi_level_per_eV_per_atom": 0.4, "mean_states_per_eV_per_atom_in_ranges_from_the_fermi_level": {"−1.5 to 0 eV": 1.12, "−0.3 to 0 eV": 1.05, "0 to 0.3 eV": 0.38, "0 to 1.5 eV": 0.62}, "shares_at_the_fermi_level_percent": {"Ir 5d": 67, "La 5d": 17, "Y 4d": 6, "La 4f": 1, "the rest": 8}, "states_at_the_fermi_level_per_eV_per_atom_of_its_element": {"La 5d": 0.4, "La 4f": 0.028, "Y 4d": 0.16, "Ir 5d": 0.41}}, "ground_state": {"method": "r²SCAN", "program": "our DFT code", "energy_above_hull_meV_per_atom": 28, "magnetic_order": "none"}, "notes_on_the_results": {"notes": ["Within 1.5 eV of the Fermi level the density of states, per eV and atom and averaged over about 0.1 eV, is highest (1.92) at −1.05 eV. It stays above half of that from −1.38 to −0.73 eV. Within 1.5 eV of the Fermi level it is lowest (0.32) at +0.10 eV.", "The remaining notes are on the crystal's structure and ground state.", "Spin–orbit coupling takes the ground state's density of states at the Fermi level from 0.40 to 0.68 per eV per atom. So large a change may come from a sharp peak, and is then unreliable."]}, "run_times": {"this_property": ["Our DFT code, r²SCAN single point with density of states (6 atoms, 8×8×8 k-mesh, 15×15×15 k-mesh for the density of states): 30 s on 4 vCPUs (AMD EPYC)."]}}